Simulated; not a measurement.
{"formula": "WMoSe2S2", "space_group": "P-6m2", "property": "spin–orbit splittings at the band edges", "method": {"name": "r²SCAN with spin–orbit coupling", "program": "dft", "known_error": "In our tests on 11 semiconductors with no atom heavier than tellurium, r²SCAN's split-off energies were typically 5% under the measured ones (in Carrier and Wei, arXiv:cond-mat/0403409), while its gaps are usually too narrow, and its spin splittings have had only one test against measurement (Sakano et al., arXiv:1205.3005)."}, "notes": ["The bands, and so the gap, were made self-consistent with spin–orbit coupling, with no atom moved."], "caution": "The crystal's structure or ground state is in some doubt; see the notes after the results.", "values": {"r²SCAN_gap_without_the_coupling_eV": 0.91, "r²SCAN_gap_with_the_coupling_eV": 0.87, "valence_top_at": "Γ", "conduction_bottom_at": "K", "valence_spin_splitting_meV": 0, "valence_spin_splitting_coefficient_α_eV_Å": "under 0.05", "conduction_spin_splitting_meV": 24}, "measured": ["Measured on MoW(SeS)2 (alloy, P63/mmc): optical gap 1.74 eV (nanostructure, UV-Vis absorbance)."], "structure": {"cell": {"a": 3.232, "c": 12.814}, "sites": [["W", "1a", 0, 0, 0], ["Mo", "1d", "1/3", "2/3", 0.5], ["Se", "2g", 0, 0, 0.3687], ["S", "2h", "1/3", "2/3", 0.1204]], "relaxed_in": "r²SCAN+rVV10", "starting_structure": "a calculated one from the Alexandria database"}, "ground_state": {"method": "r²SCAN+rVV10", "program": "dft", "energy_above_hull_meV_per_atom": 13, "magnetic_order": "none"}, "notes_on_the_results": {"notes": ["Without the coupling, neither edge is a threefold level that lies clear of the other bands, so no split-off energy is given.", "Spins at the valence edge: the band's two branches lie within 1 meV of each other. Near Γ they have no splitting that is linear in k, or one with a coefficient under 0.05 eV Å.", "Spins at the conduction edge: the band's two branches lie 24 meV apart, with their spins along [0 0 1]. The edge is a valley away from the k-points at which time reversal makes them meet, so it has no linear coefficient.", "The remaining notes are on the crystal's structure and ground state.", "At its size, the gap in r²SCAN+rVV10 is typically 20 to 40% too narrow, by our tests, and can be under half the real one."]}, "run_times": {"this_property": ["r²SCAN single point, 2 runs (6 atoms): 3 s (98 k-points) and 6 s (432 k-points) on 4 vCPUs (AMD EPYC).", "r²SCAN single point with band energies, 2 runs (6 atoms, 300 k-points): 6 s (bands at 12 k-points) and 20 s (bands at 124 k-points) on 4 vCPUs (AMD EPYC).", "r²SCAN+SOC single point with band energies (6 atoms, 243 k-points, with a search for the band edges over many further k-points): 12 s on 16 vCPUs (AMD EPYC).", "Together these used 5.5 vCPU-minutes."]}}